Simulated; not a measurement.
{"formula": "AgGeSiP3", "space_group": "Cm", "property": "point defect", "of": {"defect": "Cr on Ge's site"}, "method": {"name": "r²SCAN supercell at one k-point, searched from several starting structures in PBEsol, corrected for its size, and set against HSE06's band edges", "program": "VASP 6.6.1, with our DFT code for the band edges and the permittivity, and pydefect 0.10.1 for the correction", "known_error": "Twenty-nine levels of Ti to Cu, nearly all in tetrahedral semiconductors, were 0.2 eV from measured ones on average, but both in gaps of over 3.5 eV were 0.8 too high; formation energies were 0.5 eV off for Schottky and Frenkel pairs, nearly all in halides, and a like calculation of neutral oxygen vacancies was 0.8 eV off; those tests had no host whose gap r²SCAN closes."}, "notes": ["Charges from +2 to −4 were calculated, in a supercell of 54 atoms whose images lie 11.3 Å apart. There, at one mean-value k-point, away from Γ, VASP relaxed 39 defect structures with PBEsol, and then, with r²SCAN, the best at each charge that the defect held. A relaxation stops, often at its first step in the second functional, once it is predicted to gain under 4 meV more in the first or 8 meV in the second, and that gain is counted. One that runs out of steps may have up to 50 meV left. The size correction (after Kumagai and Oba) uses a static permittivity of 12.0 to 12.7 by axis, from our DFT code's perturbation theory with r²SCAN. That functional gives this crystal next to no gap, so the permittivity is a rough one, from a coarse k-mesh that avoids the points of high symmetry, and with the response to a field in HSE06.", "Where Cr has a partly filled d or f shell, its levels are less sure, since r²SCAN misplaces such a shell.", "Only the nearest neighbours are listed, so longer bonds may be left out."], "caution": "Some of these results are doubtful; see the notes after them.", "structure": {"cell": {"a": 12.743, "b": 3.753, "c": 5.608, "beta": 115.89}, "sites": [["Ag", "2a", 0, 0, 0], ["Ge", "2a", 0.3336, 0, 0.3368], ["Si", "2a", 0.6635, 0, 0.665], ["P", "2a", 0.1735, 0, 0.9139], ["P", "2a", 0.5033, 0, 0.2928], ["P", "2a", 0.8218, 0, 0.5803]], "relaxed_in": "r²SCAN", "starting_structure": "a calculated one from the Open Quantum Materials Database"}, "values": {"host_band_gap_eV": 0.31, "stable_charges": [0, -1], "further_charges_may_be_stable": true, "transition_levels": [{"charges": "0/-1", "above_valence_band_eV": null, "below_conduction_band_eV": null}], "formation_energy_with_fermi_level_at_valence_band_top_eV": {"0": null, "-1": 1.03, "-2": 1.54, "-3": 2.51}, "formation_energy_with_fermi_level_in_mid_gap_eV": 0.87, "growth_for_these_energies": {"favours_the_defect": "most", "chemical_potentials_from_elements_at_0_K_eV": {"Cr": -1.32, "Ge": -0.04}, "in_equilibrium_with": ["the phases into which the crystal would decompose, in its place", "solid SiP₂ from the Materials Project", "solid Ag₃Ge₅P₆ from the Materials Project", "solid Ag₃GeP₇ (structure by analogy)", "solid AgSi₂P₃ from our own calculations", "solid CrP₄ from the Materials Project"]}, "unpaired_electrons": {"-1": 3}}, "ground_state": {"method": "r²SCAN", "program": "our DFT code", "energy_above_hull_meV_per_atom": 22, "magnetic_order": "none"}, "notes_on_the_results": {"notes": ["Aligned by the mean electrostatic potential, HSE06's valence-band top lies 0.24 eV below r²SCAN's, and its conduction-band bottom 0.15 eV above r²SCAN's, whose bands overlap by 0.08 eV with the supercell's settings. Since its bands meet or nearly do, r²SCAN's edges needn't be the same states as HSE06's, so whatever rests on them is rough. Unless it is said below, a deep level stays put while those edges move, so its depth changes by that edge's shift.", "The level (0/−1) isn't given: a further hole may well be held like the one before it, but this method can't show how deeply. It isn't known whether the defect can turn positive.", "At a charge of −1, with three unpaired electrons and 82% of the atoms' spin on one Cr, it has 4 P at 2.26 to 2.35 Å, where Ge had 4 P at 2.28 to 2.36 Å.", "These energies put the crystal 22 meV per atom above its competing phases of other formulas, which is within the functional's error, so it is taken as level with them, which narrows the chemical potentials' range or fixes them.", "These further numbers aren't settled. By r²SCAN's own states, at +1, 0, −1, −2, −3 and −4, (0/−1) lies 0.21 eV inside the valence band. A carrier in a wide orbital is counted from its band edge there, and moves with it from r²SCAN to HSE06. The energy of so spread a hole depends on the cell. At its one k-point, the perfect crystal's highest filled level lies 0.47 eV below the valence-band top.", "These numbers aren't settled, and are only for information. With the Fermi level at the valence-band top, the formation energy came out at 0.98 eV or less at a charge of 0. A bound isn't a run's energy, but that of the next charge with a weakly bound carrier added.", "With the Fermi level at the valence-band top, the formation energy is 1.81 eV at a charge of +1 and 4.13 eV at −4. By these runs those charges are never stable, and in a larger cell the defect may not keep them.", "The remaining notes are on the crystal's structure and ground state.", "The ground state's bands, in r²SCAN, touch or overlap only slightly, and that functional can close a real gap."]}, "run_times": {"this_property": ["Our DFT code, r²SCAN single point (6 atoms, 72 k-points): 7 s on 4 vCPUs (Intel Xeon Platinum 8375C).", "Our DFT code, HSE06 single point with band energies, 2 runs (6 atoms, 135 k-points): 49 s (bands at 5 k-points) and 71 s (bands at 4 k-points) on 16 vCPUs (AMD EPYC).", "Our DFT code, r²SCAN single point with band energies (6 atoms, 144 k-points, bands at 4 k-points): 8 s on 4 vCPUs (Intel Xeon 6975P-C).", "Our DFT code, r²SCAN DFPT permittivity and Born charges with their ground state (6 atoms, 72 k-points): 14 s on one H100 GPU.", "Our DFT code, HSE06 DFPT permittivity and Born charges with their ground state (6 atoms, 72 k-points): 8.4 min on 16 vCPUs (Intel Xeon 6975P-C).", "Our DFT code, r²SCAN DFPT Γ-point phonons with their ground state (6 atoms, 72 k-points): 19 min on 4 vCPUs (Intel Xeon Platinum 8259CL).", "pydefect, finite-size charge corrections, 39 runs: 1 to 3 s each on 4 vCPUs (AMD EPYC), summing to 88 s.", "Its runs, timed or not, include those on the perfect crystal, and any on an element, but not those behind its hull of competing phases."]}}